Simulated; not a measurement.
{"formula": "IrPd12Pt3", "space_group": "P4/mmm", "property": "Mössbauer parameters", "of": {"nucleus": "193Ir"}, "method": {"name": "r²SCAN", "program": "dft", "known_error": "These runs use the DFT code's usual PAW data, as the ground state did."}, "notes": ["The hyperfine field rests on the calculated magnetic order, leaves out its orbital and dipolar parts, which can be as large, and isn't given as a value. It has hardly been tested at this nucleus, and may be several times off.", "Spin–orbit coupling is left out, which can move the gradients at and beside Ir and Pt. In our tests it moved some heavy elements' by next to nothing, and Bi's in Bi₂Se₃ by over half.", "The gradients are those of the magnetic state, whose order, uneven filling of the orbitals or slight distortion can give a site a gradient or an asymmetry that the structure's symmetry forbids.", "The remaining notes are on the crystal's structure and ground state.", "The magnetic orders were compared without spin–orbit coupling, which is strong on Pt, and can change which is lowest."], "caution": "Some of these results are doubtful; see the notes after them.", "values": {"sites": {"Ir": {"isomer_shift_mm_per_s": 0.03, "quadrupole_splitting_mm_per_s": 0.14, "contact_hyperfine_field_T": null}}}, "structure": {"cell": {"a": 3.904, "c": 15.657}, "sites": [["Ir", "1a", 0, 0, 0], ["Pd", "1c", 0.5, 0.5, 0], ["Pd", "1d", 0.5, 0.5, 0.5], ["Pd", "2h", 0.5, 0.5, 0.2487], ["Pd", "4i", 0, 0.5, 0.122], ["Pd", "4i", 0, 0.5, 0.3747], ["Pt", "1b", 0, 0, 0.5], ["Pt", "2g", 0, 0, 0.2486]], "relaxed_in": "r²SCAN", "starting_structure": "a calculated one from the Alexandria database"}, "ground_state": {"method": "r²SCAN", "program": "dft", "energy_above_hull_meV_per_atom": 42, "magnetic_order": "ferromagnetic", "kind_of_order_is_decided_in_this_method": false}, "notes_on_the_results": {"notes": ["The parameters are for atoms at rest. Velocities are for the γ ray of 73 keV. The splitting has the sign of eQVzz, for the ground level's tabulated quadrupole moment Q of +751 mb (Stone, IAEA, INDC(NDS)-0833, 2021).", "At Ir, a coarser mesh of k-points changes the quadrupole splitting by 0.05 mm/s.", "So its gradient, in 10²¹ V/m², isn't given as a value: Vzz = +0.88 along c and η = 0.", "At Ir the calculation gives a contact hyperfine field of −14.5 T, counted as positive along the crystal's net spin moment.", "By Löwdin's projections in the DFT code, Ir's d orbitals hold 7.89 electrons, and dxy + dx²−y² − (dxz + dyz)/2 − dz² is +0.03, with z along the axis of Vzz. These counts move charge from anions to cations, so they compare only between sites with like neighbours, and to about 0.03 electron. A positive imbalance makes Vzz more positive, but uneven p orbitals, which aren't counted, often outweigh it.", "The isomer shift is against Ir metal, from the density at the nucleus by a straight line that is fitted to the measured shifts of 7 sites. So few sites make the known error itself unsure, and five of them are complex ions, which we calculated in salts of our own choice.", "The remaining notes are on the crystal's structure and ground state.", "The magnetic order is undecided, since the lowest states are too close to rank with confidence. DFT often gives a metal weak moments that the real one lacks, so this one's may not be real.", "Spin–orbit coupling takes the ground state's largest spin moment from 0.62 to 0.17 μB."]}, "run_times": {"this_property": ["r²SCAN single point with electric field gradients (16 atoms, 768 k-points, spin-polarised): 2.6 min on 16 vCPUs (Intel Xeon).", "r²SCAN single point with electric field gradients on a coarser k-mesh as a check (16 atoms, 392 k-points, spin-polarised): 1.9 min on 4 vCPUs (Intel Xeon).", "r²SCAN single point (16 atoms, 864 k-points, spin-polarised): 2.4 min on 16 vCPUs (Intel Xeon).", "Together these used 87 vCPU-minutes."]}}